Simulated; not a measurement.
{"material": "amorphous As₂₁Te₆₄Se₁₅", "family": "selector and phase-change alloys", "design": {"base": "Te", "second": "Se", "second_percent": 15, "third": "As", "third_percent": 21, "fourth": null, "fourth_percent": 0}, "nominal_atomic_percent": {"As": 21.0, "Se": 15.0, "Te": 64.0}, "method": "One cell of this glass. A learned potential (a NEP) made a melt of about 100 atoms at 1400 K. The DFT code then cooled it on r²SCAN+rVV10's own forces, from 1200 to 300 K at 14 K/ps under 0.3 GPa, at Γ, with large-core PAW datasets, a cutoff of 300 eV, a smearing of 0.15 eV, steps of 10 fs and a loose convergence of the electrons. It then relaxed the atoms and the volume at 0 K, with its usual datasets. One cell's values scatter about the glass's. The load was chosen to bring six trial glasses near their measured densities when a learned potential cooled them. So fast a quench leaves more disorder than a real glass has, and the composition may really crystallise or unmix. The DFT code calculated the cells in r²SCAN+rVV10 at Γ, without spin. A cell counts as relaxed if no force is over 0.15 eV/Å. A learned potential proposes how the ions follow a strain or a field, and directions in which it slides are pinned. That can leave one cell's modulus a fifth too high. The moduli are Voigt's averages, an upper bound. Neighbours are counted within 0.4 Å of the sum of their covalent radii but not across four-membered rings, and their means are over the atoms. The mean bond length averages each kind of bond's median. The formation energy is from the elements' crystals, in the same build and at the same cutoff but on their own k-meshes, with no correction. The electrons' responses are plain r²SCAN's. ε∞ and the Born charges are by perturbation theory, on a shifted 2×2×2 mesh. The spectrum is the DFT code's, of independent electrons on a 2×2×2 mesh, with the empty bands raised by HSE06's shift. Tauc's line is fitted where α is 100,000 to 400,000 per cm. The index is at 1550 nm, from that spectrum alone. The index leaves out the defects' absorption, below the Tauc gap or under 0.25 eV in r²SCAN. From that cut up to the foot of the range of Tauc's fit, or to 0.2 eV above the cut if that is higher, ε₂ is capped by a curve of Tauc's form, (1 − cut/E)², which is scaled to meet the spectrum there, so that ε₂ falls to zero with no step. That shape is a choice. The cut, and the share of ε₂ that the cap keeps, are the whole glass's. A nearly gapless cell's index can be a fifth from the others'. In plain r²SCAN this cell's gap is 0.85 eV at Γ, but 0.68 eV on the spectrum's mesh, so a gap at Γ overstates its band gap.", "check_against_measurements": "None of these values has been checked against measurements.", "atoms_in_the_cell": {"As": 20, "Se": 15, "Te": 62}, "density_g_per_cm3": 5.216, "youngs_modulus_gpa": null, "mean_coordination": 2.268, "mean_bond_length_angstrom": 2.656, "formation_energy_ev_per_atom": 0.09, "static_dielectric_constant": 19.716, "refractive_index": 3.706, "tauc_gap_ev": 0.914, "bulk_modulus_gpa": null, "shear_modulus_gpa": null, "electronic_dielectric_constant": 12.944, "hse06_gap_between_levels_at_gamma_ev": 1.2, "failures": [], "structure_relaxed_by_dft": {"cubic_cell_side_angstrom": 14.996, "positions_angstrom": {"As": [[9.729, 14.344, 5.739], [12.747, 9.942, 12.449], [10.217, 2.703, 12.175], [14.752, 7.854, 2.463], [8.136, 11.128, 6.795], [11.984, 14.622, 12.65], [0.544, 2.225, 9.332], [14.193, 7.093, 9.858], [12.503, 10.311, 4.353], [4.792, 7.436, 9.951], [4.13, 13.047, 1.501], [0.518, 13.807, 11.794], [11.954, 0.712, 8.855], [4.303, 4.067, 6.802], [9.432, 3.83, 0.424], [5.72, 12.434, 4.678], [1.325, 3.48, 1.71], [8.386, 8.61, 10.346], [9.811, 0.987, 7.572], [3.191, 4.759, 11.119]], "Se": [[10.329, 2.775, 6.065], [1.009, 8.048, 8.593], [11.347, 2.936, 1.571], [2.407, 2.636, 6.195], [5.867, 14.091, 2.898], [11.499, 4.568, 13.125], [4.564, 10.785, 2.197], [7.875, 11.341, 4.407], [7.275, 1.06, 14.802], [12.644, 9.146, 2.182], [14.336, 5.887, 1.208], [0.994, 9.039, 0.759], [10.933, 12.015, 1.584], [2.523, 4.816, 3.329], [3.125, 7.098, 11.684]], "Te": [[14.724, 9.208, 5.347], [11.808, 0.097, 4.304], [0.303, 9.441, 11.95], [13.408, 11.855, 0.526], [11.456, 3.082, 9.883], [0.219, 7.311, 13.931], [8.764, 14.533, 11.243], [1.318, 12.657, 14.028], [5.431, 13.005, 14.174], [6.875, 3.158, 9.824], [9.139, 4.69, 7.294], [13.575, 14.508, 14.782], [13.01, 4.619, 4.137], [3.565, 0.943, 4.617], [12.161, 9.004, 9.936], [6.551, 7.543, 11.882], [2.208, 4.198, 13.508], [2.346, 10.045, 3.557], [7.497, 9.784, 0.491], [6.944, 8.423, 2.805], [13.965, 13.206, 6.996], [2.392, 1.051, 2.025], [0.05, 10.374, 7.86], [10.489, 14.455, 1.934], [1.27, 4.829, 9.246], [13.177, 12.828, 11.073], [5.093, 1.595, 11.481], [10.502, 12.29, 7.152], [5.826, 7.809, 6.315], [9.256, 10.366, 12.077], [14.787, 5.393, 6.166], [10.6, 8.506, 4.53], [4.744, 10.048, 9.703], [8.223, 4.457, 11.769], [9.225, 8.719, 6.918], [7.255, 12.286, 10.395], [9.802, 13.442, 13.566], [7.785, 2.366, 1.905], [12.412, 7.804, 14.044], [1.484, 1.595, 12.97], [6.487, 14.35, 6.461], [13.057, 3.193, 14.593], [4.257, 10.055, 6.975], [2.06, 12.538, 10.099], [9.311, 7.962, 14.309], [6.143, 6.033, 1.639], [3.577, 11.191, 13.22], [9.663, 6.184, 1.529], [3.416, 6.545, 1.674], [7.63, 5.322, 5.059], [13.681, 2.209, 7.453], [12.685, 6.23, 7.779], [3.451, 6.408, 5.889], [14.813, 13.479, 4.313], [1.219, 14.335, 8.165], [5.846, 3.177, 4.858], [5.346, 13.79, 8.897], [10.379, 6.844, 10.532], [2.355, 12.588, 4.709], [5.249, 2.59, 13.976], [14.106, 2.233, 11.558], [14.512, 2.453, 3.339]]}}, "notes_on_the_results": {"why_null": "Values of youngs_modulus_gpa, bulk_modulus_gpa and shear_modulus_gpa that aren't known to be sound are left out."}, "run_times": ["melt and quench on a learned NEP in LAMMPS, and an anneal on PET-MAD-S 1.6, of which only 4 hot melts are used here, 6 runs (97 to 103 atoms): 651 to 1,236 s each on 4 vCPUs (AMD EPYC, Intel Xeon).", "r²SCAN+rVV10 dynamics in the DFT code, for one of a quench's four stages, 16 runs (97 to 103 atoms): 176 to 287 s each on one H100.", "r²SCAN+rVV10 relaxation, 4 runs (97 to 103 atoms): 123 to 252 s each on 8 vCPUs (AMD EPYC).", "r²SCAN optical spectrum and HSE06 levels in the DFT code, 4 runs (97 to 103 atoms): 189 to 399 s each on 16 vCPUs (AMD EPYC, Intel Xeon).", "r²SCAN+rVV10 elastic constants in the DFT code, with the ions' moves proposed by the learned potential PET-MAD-S 1.6, 4 runs (97 to 103 atoms): 236 to 632 s each on 16 vCPUs (AMD EPYC, Intel Xeon).", "r²SCAN response to a field in the DFT code, 3 runs (97 to 103 atoms): 24 to 35 s each on one H100.", "r²SCAN+rVV10 force constants in the DFT code, along moves proposed by the learned potential PET-MAD-S 1.6, 3 runs (97 to 103 atoms): 147 to 160 s each on 16 vCPUs (AMD EPYC, Intel Xeon)."]}